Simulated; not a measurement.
{"formula": "Co2Pt", "space_group": "C2/m", "property": "magnetic ground state among collinear orders", "method": {"name": "r²SCAN", "program": "dft", "known_error": "On metals of V to Ni other than oxides and halides in our tests, it told rightly whether a magnet has a net moment or is an antiferromagnet in 82 of 96, made strong magnets' net moments 14% too large on average, and gave moments to 13 of 22 that have no magnetic order. Its competing phases and elements may have used any of our builds. Put on one zero, their energies agreed within 0.13 meV per atom in nine of ten, but about one magnetic run in fifty ended in another state."}, "notes": ["The moments are spins alone, and a site's is that within a sphere whose radius is about 0.4 of its atom's shortest bond.", "A label such as Co1 counts that element's sites, in the structure's order.", "The values with spin–orbit coupling rest on a further run, with no atom moved and the spins started along c. All the others leave it out.", "Moments that are too large can reverse the polarisation's sign, as they do in iron.", "r²SCAN puts the magnetic metals Cr, Fe and Co too low in energy beside many of their compounds, so one that has been made can seem unstable, most of all where that element is among its competing phases.", "In our tests r²SCAN made most magnetic metals' net moments too large, a few by over half. A weak moment can be several times too large, and even a large one may not be real."], "caution": "Some of these results are doubtful; see the notes after them.", "values": {"magnetic_order": "ferromagnetic", "kind_of_order_is_decided_in_this_method": true, "net_moment_μB_per_formula_unit": 4.38, "magnetisation_T": 1.35, "site_moments_μB": {"Co1": 2.02, "Co2": 2.13, "Co3": 2.17, "Pt": 0.38}, "spin_polarisation_at_fermi_level_percent": -69, "with_spin_orbit": {"sizes_of_spin_moments_μB": {"Co": {"from": 2.02, "to": 2.16}, "Pt": 0.37}, "net_spin_moment_μB_per_formula_unit": 4.36}, "without_it_on_the_same_k_points": {"sizes_of_spin_moments_μB": {"Co": {"from": 2.03, "to": 2.17}, "Pt": 0.38}, "net_spin_moment_μB_per_formula_unit": 4.37}, "list_of_orders": [{"order": "parallel spins", "energy_meV_per_magnetic_atom": 0}, {"order": "spins opposed in none of the Co3–Co3 pairs at 2.59 Å, half of the Co1–Co3 pairs at 2.60 Å and half of the Co1–Co2 pairs at 2.61 Å", "energy_meV_per_magnetic_atom": 147}, {"order": "spins opposed in none of the Co3–Co3 pairs at 2.59 Å, none of the Co1–Co3 pairs at 2.60 Å and all of the Co1–Co2 pairs at 2.61 Å", "energy_meV_per_magnetic_atom": 149}, {"order": "spins opposed in all of the Co3–Co3 pairs at 2.59 Å, 1/3 of the Co1–Co3 pairs at 2.60 Å and none of the Co1–Co2 pairs at 2.61 Å", "energy_meV_per_magnetic_atom": 167}]}, "structure": {"cell": {"a": 8.197, "b": 3.702, "c": 5.22, "beta": 107.31}, "sites": [["Co", "2a", 0, 0, 0], ["Co", "2c", 0, 0, 0.5], ["Co", "4i", 0.3314, 0, 0.1619], ["Pt", "4i", 0.3398, 0, 0.6778]], "relaxed_in": "r²SCAN", "starting_structure": "a calculated one from the Alexandria database"}, "ground_state": {"method": "r²SCAN", "program": "dft", "energy_above_hull_meV_per_atom": 47}, "notes_on_the_results": {"notes": ["By their coarse meshes of k-points, the list's energies can be several meV off.", "The polarisation is averaged over about 0.1 eV, and is negative since it favours the minority spin.", "Another structure of this formula, one from Alexandria in space group Pnma, lies 6 meV per atom below the crystal.", "This is the lowest state found from 15 collinear starts. The list's distances and energies, per Co, are from rougher runs with fewer k-points, on the structure relaxed from parallel spins. With the two compared states relaxed and with the full k-points, the best other state lies 111 meV per Co higher. The list leaves out further states, from +185 up."]}}